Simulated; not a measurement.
{"formula": "ZnAl2O4", "space_group": "Fd-3m", "property": "point defect", "of": {"defect": "Li on Zn's site"}, "method": {"name": "DD-RSH-CAM supercell at one k-point, with the atoms relaxed from where r²SCAN left them after a search in PBEsol (or, for a state with two separate holes, where PBEsol+U then moved them), and corrected for its size, with r²SCAN's changes of energy in a larger supercell of 182 atoms", "program": "VASP 6.6.1, with our DFT code for the band gap and the permittivities, and pydefect 0.10.1 for the correction", "known_error": "Four deep acceptors' levels were 0.4 to 1.2 eV deeper than measured; those tests had no larger supercell and no relaxation in the hybrid. No level for a second hole on a separate O was checked against measurement."}, "notes": ["Charges from +1 to −1 were calculated, in a supercell of 84 atoms whose images lie 9.9 Å apart. There, at one mean-value k-point, away from Γ, VASP relaxed ten defect structures with PBEsol, and then, with r²SCAN, the best at each charge that the defect held. A relaxation stops, often at its first step in the second functional, once it is predicted to gain under 4 meV more in the first or 8 meV in the second, and that gain is counted. One that runs out of steps may have up to 50 meV left. The size correction (after Kumagai and Oba) uses a static permittivity of 8.6.", "The remaining notes are on the crystal's structure and ground state.", "The gap in r²SCAN is typically 20 to 30% too narrow, by our tests."], "structure": {"origin_choice": 2, "cell": {"a": 8.079}, "sites": [["Zn", "8a", 0.125, 0.125, 0.125], ["Al", "16d", 0.5, 0.5, 0.5], ["O", "32e", 0.2641, 0.2641, 0.2641]], "relaxed_in": "r²SCAN", "starting_structure": "a measured one from the Crystallography Open Database"}, "values": {"host_band_gap_eV": 7.91, "stable_charges": [1, 0, -1], "further_charges_may_be_stable": true, "transition_levels": [{"charges": "+1/0", "above_valence_band_eV": 1.42, "below_conduction_band_eV": 6.49}, {"charges": "0/-1", "above_valence_band_eV": 2.05, "below_conduction_band_eV": 5.86}], "capture_of_a_carrier": {"charge_before": 0, "captures": "electron", "zero_phonon_line_eV": 5.86, "relaxation_energy_eV": 1.73, "mean_phonon_energy_meV": 75, "huang_rhys_factor": 23.2, "classical_barrier_to_nonradiative_capture_eV": 2.45, "emission_peak_if_radiative_eV": 4.13, "emission_width_at_300_K_eV": 0.9}}, "ground_state": {"method": "r²SCAN", "program": "our DFT code", "energy_above_hull_meV_per_atom": 0, "magnetic_order": "none"}, "notes_on_the_results": {"notes": ["VASP then relaxed the perfect cell and three of the defect's structures in DD-RSH-CAM, on the same lattice. The perfect cell's atoms moved by up to 0.01 Å, which gained 0.03 eV, and the defect's structures were given the same moves beforehand. The valence-band top is the perfect cell's highest level, moved by r²SCAN's step from its k-point to the true top. The gap of 7.91 eV is DD-RSH-CAM's by our DFT code on r²SCAN's structure, less the 0.02 eV by which relaxing narrowed it at the cell's k-point. DD-RSH-CAM's share of exact exchange falls from 100% at short range to 31% at long range, which is the inverse of the crystal's electronic permittivity, and is half way between at 0.3 Å.", "With r²SCAN, VASP also relaxed the states that are stable or nearly so in a larger supercell, of 182 atoms whose images lie 12.8 Å apart, and corrected them likewise. That changed their energies by 0.00 eV at 0 and +0.01 eV at −1. DD-RSH-CAM wasn't run in that cell, and its energies at those charges are given the same changes.", "At a charge of +1, DD-RSH-CAM was also run on a state with two holes on separate O atoms and parallel spins, which PBEsol and r²SCAN seldom keep. For its structure, VASP relaxed the state at a charge of 0 in PBEsol with a Hubbard U of 7 eV on O's 2p shell. It then started a second hole on the nearby O at which an electron's energy is highest. The atoms' moves as that hole settled were added to the structure that the hybrid has at 0, and the hybrid relaxed them from there. No energy here includes the U. That state takes the same change from the larger supercell as the state at a charge of 0. With its holes 3.3 Å apart, and both 2.0 Å from the defect, it lies 0.79 eV below the search's own state at a charge of +1, and so is the one that counts. The search's state has no spin, and holds both holes in an O–O bond of 1.49 Å, a peroxide. The search may have missed a peroxide on another pair of O atoms that is lower than either state. That would put the second hole's level further above the valence-band top, and could leave the charge between the two levels unstable. The separate holes were calculated on no other pair of O atoms, nor with opposed spins, so a state with two holes may lie lower than any here. Nor was a third hole started on a further O, which might add a level.", "As the Fermi level rises through the gap, the defect's charge goes from +1 to 0, then −1. (+1/0) lies 1.42 eV above the valence-band top and 6.49 eV below the conduction-band bottom. (0/−1) lies 2.05 eV above the valence-band top and 5.86 eV below the conduction-band bottom.", "Counting from the valence-band top, the study from r²SCAN's energies, in HSE06's gap of 6.0 eV, has (0/−1) at 1.21 eV. That puts (0/−1) 4.78 eV below HSE06's conduction-band bottom. That study's energy at a charge of 0 isn't plain r²SCAN's, whose self-interaction tends to spread a carrier. The trapped hole's energy is taken from its orbital, as calculated in the same structure without that carrier.", "At a charge of −1, it has 4 O at 1.97 Å, where Zn had 4 O at 1.95 Å. At a charge of 0, with one unpaired electron and 79% of the atoms' spin on one O, it has 3 O at 1.88 Å, where Zn had 4 O at 1.95 Å (of which 1 O is now 2.39 Å away), and lies 0.4 Å off the site. At a charge of +1, with two unpaired electrons and 78% of the atoms' spin on two O, it has 2 O at 1.78 Å, where Zn had 4 O at 1.95 Å (of which 2 O are now 2.22 to 2.31 Å away), and lies 0.4 Å off the site.", "The defect's own relaxation in DD-RSH-CAM gained 0.01 eV at +1, 0.04 eV at 0 and 0.01 eV at −1. With self-interaction taken out, the study in r²SCAN traps a hole 1.21 eV from the valence-band top, at a charge of 0. Methods can differ by half an eV or more on such a carrier, even on one structure.", "At a charge of 0 the defect can capture an electron from the conduction-band bottom, which frees 5.86 eV. The atoms then move, by 1.7 amu^½ Å in mass-weighted distance, and give 1.73 eV to phonons, so the emission peaks at 4.13 eV. Of that relaxation, 0.42 eV is the correction for the cell's size, mostly for the ions' polarisation beyond it. The motion and its forces are only those within the cell. By the forces that set off that motion, the phonons' mean energy is 75 meV, and so the Huang–Rhys factor is 23. That makes the band 0.85 eV wide at half its height in the cold, and 0.90 eV at 300 K. The two states' parabolas cross 2.5 eV up, which is the classical barrier to capture without light. Any error in DD-RSH-CAM's gap passes into these energies. Stiff modes rule the phonons' mean energy, so the Huang–Rhys factor is a lower bound. This hybrid's light wasn't checked against measurement.", "Except in the state with two separate holes, each charge's spin was chosen at a k-point that splits degenerate levels, and in PBEsol unless another came close there, so a higher one may be the true one. Only the nearest neighbours are listed, so longer bonds may be left out.", "No opposite charge draws the last hole at a charge of +1, and the hybrid wasn't run on a hole that traps itself in the perfect crystal. So it may belong or pass to the host, and that charge may not be stable. In our tests on nine oxides of Zn, Cd or main-group metals, DD-RSH-CAM's gap was always wider than the measured one, by 0.7 eV on average. So this gap may be too wide, and levels may lie nearer one edge or both than is given."]}, "run_times": {"this_property": ["Our DFT code, r²SCAN DFPT permittivity and Born charges with their ground state (14 atoms, 4×4×4 k-mesh, further k-points of its own for the field's response): 9 s on 4 vCPUs (Intel Xeon 6975P-C).", "Our DFT code, RPA@r²SCAN dielectric matrix at one q-point with its ground state (14 atoms, 4 k-points, 1,183 empty bands, 150 eV screening cutoff): 8 s on 16 vCPUs (AMD EPYC).", "Our DFT code, DD-RSH-CAM single point (14 atoms, 4×4×4 k-mesh): 9 s on 16 vCPUs (AMD EPYC).", "Our DFT code, r²SCAN single point (14 atoms, 4×4×4 k-mesh): 7 s on 4 vCPUs (Intel Xeon Platinum 8488C).", "Our DFT code, HSE06 single point (14 atoms, 4×4×4 k-mesh): 12 s on 16 vCPUs (AMD EPYC).", "Our DFT code, r²SCAN single point with band energies (14 atoms, 5×5×5 k-mesh, bands at 4 k-points): 7 s on 4 vCPUs (AMD EPYC).", "Our DFT code, r²SCAN DFPT Γ-point phonons, permittivity and Born charges with their ground state (14 atoms, 4×4×4 k-mesh, further k-points of its own for the field's response): 27 s on 4 vCPUs (Intel Xeon 6975P-C).", "pydefect, finite-size charge corrections, 19 runs: 2 to 5 s each on 4 vCPUs, summing to 49 s.", "Its runs, timed or not, include those on the perfect crystal, and the semilocal search for the defect's structures."]}}